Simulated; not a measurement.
{"formula": "LiSrN", "space_group": "P4_2/mmc", "property": "Bader charges", "method": {"name": "r²SCAN, with Bader's analysis of the density", "program": "our DFT code", "known_error": "In our tests on over 100 crystals, our DFT code's and VASP's mean charges of an element differed by 0.01 e in the median, and by about 0.3 e at most, in perchlorates, where our DFT code's match a calculation with all the electrons."}, "notes": ["A Bader charge is not an oxidation state: in a salt it's usually smaller, and in an alloy it also counts how the atoms share the space.", "Our own script averages the atoms' charges, and gives any maximum of the density on a bond between two like atoms of a non-metal or metalloid to those atoms."], "structure": {"cell": {"a": 3.911, "c": 7.059}, "sites": [["Li", "2a", 0, 0, 0], ["Sr", "2f", 0.5, 0.5, 0.25], ["N", "2c", 0, 0.5, 0]], "relaxed_in": "r²SCAN", "starting_structure": "a calculated one from the Materials Project"}, "values": {"mean_charges_e": {"Li": 0.84, "Sr": 1.36, "N": -2.2}, "mean_basin_volumes_Å3": {"Li": 4.1, "Sr": 20.9, "N": 29.0}}, "ground_state": {"method": "r²SCAN", "program": "our DFT code", "energy_above_hull_meV_per_atom": 0, "magnetic_order": "none"}, "notes_on_the_results": {"notes": ["The remaining notes are on the crystal's structure and ground state.", "At its size, the gap in r²SCAN is typically 20 to 40% too narrow, by our tests, and can be under half the real one."]}, "run_times": {"this_property": ["Our DFT code, r²SCAN single point with Bader charges (6 atoms, 384 k-points): 6 s on 4 vCPUs (AMD EPYC)."]}}